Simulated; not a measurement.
{"formula": "NiAlCrO4", "space_group": "P4_1", "property": "Bader charges", "method": {"name": "r²SCAN+U (U = 2.4 eV on Ni and 1 eV on Cr), with Bader's analysis of the density", "program": "our DFT code", "known_error": "In our tests on over 100 crystals, our DFT code's and VASP's mean charges of an element differed by 0.01 e in the median, and by about 0.3 e at most, in perchlorates, where our DFT code's match a calculation with all the electrons."}, "notes": ["Sites are numbered by element in the order of the structure's list, and are given only where an element's atoms differ by 0.05 e or more.", "A Bader charge is not an oxidation state: in a salt it's usually smaller, and in an alloy it also counts how the atoms share the space.", "Our own script averages the atoms' charges, and gives any maximum of the density on a bond between two like atoms of a non-metal or metalloid to those atoms.", "The remaining notes are on the crystal's structure and ground state.", "In our tests on oxides, the gap in r²SCAN with a U missed measured ones by 0.5 eV on average, and was about as often too wide as too narrow.", "r²SCAN+U can choose the wrong magnetic order, or give one to a crystal that really has none.", "With a U, an order of the d orbitals can distort a crystal far more than it really does."], "structure": {"cell": {"a": 5.771, "c": 8.297}, "sites": [["Ni", "4a", 0.2389, 0.2565, 0], ["Al", "4a", 0.2579, 0.5101, 0.3772], ["Cr", "4a", 0.0104, 0.7411, 0.1193], ["O", "4a", 0.0277, 0.2689, 0.3805], ["O", "4a", 0.035, 0.7528, 0.3581], ["O", "4a", 0.2487, 0.4871, 0.6084], ["O", "4a", 0.2729, 0.5197, 0.1481]], "relaxed_in": "r²SCAN+U (U = 2.4 eV on Ni and 1 eV on Cr)", "starting_structure": "a calculated one from the Open Quantum Materials Database"}, "values": {"mean_charges_e": {"Ni": 1.33, "Al": 2.58, "Cr": 1.85, "O": -1.44}, "charges_of_unlike_sites_e": {"O1": -1.38, "O2": -1.38, "O3": -1.49, "O4": -1.51}, "mean_basin_volumes_Å3": {"Ni": 10.7, "Al": 3.2, "Cr": 7.6, "O": 11.9}}, "ground_state": {"method": "r²SCAN+U", "program": "our DFT code", "energy_above_hull_meV_per_atom": 35, "magnetic_order": "ferrimagnetic"}, "notes_on_the_results": {"notes": ["The remaining notes are on the crystal's structure and ground state.", "The crystal's relaxation began in space group P4_122 with 28 atoms in the primitive cell, and didn't keep that symmetry."]}, "run_times": {"this_property": ["Our DFT code, r²SCAN+U single point with Bader charges (28 atoms, 150 k-points, spin-polarised): 65 s on 16 vCPUs (AMD EPYC)."]}}